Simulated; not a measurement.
{"formula": "AgAsOS", "space_group": "P2_1", "property": "effective masses", "method": {"name": "r²SCAN without spin–orbit coupling or phonons, as the bare bands' conductivity masses, averaged over each edge's carriers at 300 K", "program": "The DFT code and BoltzTraP2 26.3.1", "known_error": "In our tests against HSE06 with spin–orbit coupling, r²SCAN's mean masses were 8% off for the electrons of 12 semiconductors and 13% off for the holes of nine, which were mostly too light."}, "notes": ["A carrier's mass is the harmonic mean over directions.", "The distance to the next band is the least at one k-point, among the states within 0.1 eV of the edge.", "Coordinates of k are in the reciprocal axes of the conventional cell.", "The remaining notes are on the crystal's structure and ground state.", "r²SCAN puts Cu's and Ag's filled d levels too high, so such a compound's gap is typically 0.6 to 1.1 eV too narrow, and can close."], "values": {"electron_mass_mₑ": 0.72, "electron_masses_by_direction_mₑ": {"along b": 0.42, "at 3° from the normal to the bc plane": 0.65, "at 3° from c": 4.4}, "electron_density_of_states_mass_mₑ": 0.88, "effective_density_of_conduction_states_at_300_K_per_cm3": 2.1e+19, "conduction_bottom_at": "zone-boundary point k = (0, 0, 0.5)", "distance_to_the_next_conduction_band_eV": 0.26, "hole_mass_mₑ": 1.2, "hole_masses_by_direction_mₑ": {"along b": 0.63, "at 4° from the normal to the bc plane": 1.1, "at 4° from c": 16}, "hole_density_of_states_mass_mₑ": 2.1, "effective_density_of_valence_states_at_300_K_per_cm3": 7.5e+19, "valence_top_at": "near k = (0.04, 0, −0.14)", "distance_to_the_next_valence_band_eV": 0.01}, "structure": {"cell": {"a": 6.328, "b": 4.58, "c": 11.564, "beta": 98.45}, "sites": [["Ag", "2a", 0.028, 0, 0.2024], ["Ag", "2a", 0.3717, 0.6631, 0.9495], ["As", "2a", 0.1645, 0.3381, 0.4767], ["As", "2a", 0.4237, 0.051, 0.7129], ["O", "2a", 0.0827, 0.9628, 0.4762], ["O", "2a", 0.3302, 0.3524, 0.6156], ["S", "2a", 0.1303, 0.9922, 0.8013], ["S", "2a", 0.3861, 0.8477, 0.1513]], "relaxed_in": "r²SCAN", "starting_structure": "a calculated one from the Open Quantum Materials Database"}, "ground_state": {"method": "r²SCAN", "program": "dft", "energy_above_hull_meV_per_atom": 46, "magnetic_order": "none"}, "run_times": {"this_property": ["r²SCAN single point with band energies, 6 runs (16 atoms, 32 k-points): from 16 s (bands at 52 k-points) to 40 s (bands at 320 k-points) on 16 vCPUs (AMD EPYC), summing to 3.1 min.", "r²SCAN single point with band energies (16 atoms, 32 k-points, bands at 1 k-point): 16 s on 4 vCPUs (AMD EPYC).", "BoltzTraP2, band interpolation and Boltzmann transport (16 atoms, 5 bands, 674 irreducible k-points): 22 s on 4 vCPUs (AMD EPYC).", "Together these used 52 vCPU-minutes."]}}